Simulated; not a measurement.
{"formula": "Ca2Pt4InAl3", "space_group": "P-4m2", "property": "optical response and colour of a metal", "method": {"name": "r²SCAN", "program": "dft", "known_error": "In our tests on 21 metals, its reflectance near 633 nm missed the measured one by 4 percentage points in the median, but by 19 to 28 in copper, TiN and AuAl₂, and in an earlier test by 38 in VN."}, "notes": ["The spectrum is that of independent particles, without local fields or spin–orbit coupling. The free electrons' damping isn't calculated, but taken as 0.1 eV. The transitions between bands are smeared by 0.1 eV, and their lifetimes, which would smooth peaks and dips, are left out.", "A reflectance is a flat surface's at normal incidence, and the colour is that of its mirror reflection in daylight. They and ε are means over polarisations. The film is free-standing and has that mean ε, and the sunlight is AM1.5G. The sphere is far smaller than the wavelength, and a value for a range is a mean over photon energy. The dip is the lowest clear local minimum from 390 to 750 nm, and its place is only rough.", "The lowest plasmon is taken as the first energy at which ε₁ rises through zero with an ε₂ under 2, or under 5 if that zero is sharp. The strongest peak of energy loss can lie far higher. Over 8 eV ε₁ often grazes zero, so the plasmon can be many eV wide, and another zero could have counted. Its energy hasn't been tested against measurement."], "values": {"unscreened_plasma_energy_of_free_electrons_eV": 4.97, "least_unscreened_plasma_energy_over_polarisations_eV": 3.85, "polarisation_of_plasmon_and_onset": "across c", "lowest_plasmon_eV": 11.12, "interband_onset_eV": null, "reflectance_percent": {"450 nm": 59, "550 nm": 66, "633 nm": 68, "650 nm": 69}, "permittivity_at_633_nm": {"ε1": -12, "ε2": 12}, "dip_in_reflectance": {"wavelength_nm": 400, "reflectance_percent": 38}, "interband_ε2": {"0.5 eV": 104, "0.75 eV": 64, "1 eV": 38, "1.25 eV": 28, "1.5 eV": 21, "2 eV": 12, "3 eV": 5.3, "5 eV": 6.0}, "plasmonic_quality_−ε1/ε2_at_633_nm": 0.97, "colour_CIELAB": {"L*": 85, "a*": -2, "b*": 7, "C*": 8}, "sunlight_absorbed_by_an_opaque_piece_percent": 29, "daylight_through_a_10_nm_film_percent": 35, "width_of_hyperbolic_range_eV": 0.0, "absorption_of_a_small_sphere_in_water_um2_per_um3": {"400 to 700 nm": 30, "700 to 1350 nm": 3.9}, "mean_interband_ε2_from_800_to_2500_nm": 46}, "structure": {"cell": {"a": 4.365, "c": 10.27}, "sites": [["Ca", "2g", 0, 0.5, 0.2382], ["Pt", "1a", 0, 0, 0], ["Pt", "1b", 0.5, 0.5, 0], ["Pt", "2g", 0, 0.5, 0.6449], ["In", "1c", 0.5, 0.5, 0.5], ["Al", "1d", 0, 0, 0.5], ["Al", "2g", 0, 0.5, 0.882]], "relaxed_in": "r²SCAN", "starting_structure": "a calculated one from the Alexandria database"}, "ground_state": {"method": "r²SCAN", "program": "dft", "energy_above_hull_meV_per_atom": 51, "magnetic_order": "none"}, "notes_on_the_results": {"notes": ["The free electrons' plasma energy is 4.97 eV (5.4 across c and 3.9 along c). The plasmon is given for light polarised across c, where the crystal conducts best. That polarisation's ε₁ first rises through zero at 4.62 eV, but with an ε₂ of 5.2 that is too damped to count as a plasmon. The lowest zero that is sharp, or has little loss, is the plasmon at 11.12 eV.", "Up to 8 eV, the mean ε₂ of the transitions between bands has local peaks of 7.3 at 3.4 eV and 6.2 at 4.9 eV. For light polarised across c, the ε₂ of the transitions between bands is already over 1 at 0.3 eV, the lowest energy that is looked at, so no onset is given. A clear window, in which it stays under 1 just above the plasmon, is looked for only where the plasmon lies under 5 eV.", "At 633 nm, by axis, ε is −8.0 + 12i across c and −19 + 12i along c. Depending on the polarisation, it reflects 62% across c and 80% along c, a contrast of 18 points.", "Between 0.5 and 5 eV, a small sphere of it in water absorbs with its most prominent peak at 2.92 eV, where its cross-section for each volume is 65 μm² per μm³ and ε is −3.8 + 3.2i for the polarisation that absorbs most. The sphere's plasmon needs ε₁ near −3.5 and a small ε₂.", "From 4.01 eV to 4.62 eV, ε₁ is negative for one polarisation and positive for another, and that is the widest of several such stretches. But to count as hyperbolic it has to be larger in size than ε₂ in both, and no such range is 0.05 eV wide. Within that stretch it comes nearest at 4.30 eV, where ε is −0.94 + 4.8i across c and 1.0 + 5.5i along c."]}, "run_times": {"this_property": ["r²SCAN single point with independent-particle optics (10 atoms, 294 k-points, 147-point k-mesh for the optics, 148 bands, k·p interpolation between the k-points): 87 s on 4 vCPUs (AMD EPYC)."]}}